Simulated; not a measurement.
{"formula": "La2SeSF2", "space_group": "P4mm", "property": "Raman spectrum", "method": {"name": "harmonic modes at Γ, from force constants, Born charges and Raman tensors by perturbation theory in r²SCAN, with Placzek's formula for a powder's areas at 532 nm and 300 K, off resonance", "program": "The DFT code, with our own scripts for the modes, their symmetries and their areas", "known_error": "In our tests on 40 insulators, half of 110 measured Raman lines were met within 1.4%, and nine in ten within 7%; the line of largest area was the one that is measured strongest in 8 of 10 crystals (whose spectra we took from memory), and no efficiency was set against a measured one."}, "notes": ["Strongest means of largest area. Widths aren't calculated, and a narrow line may stand taller.", "Only a few kinds of bond are examined in naming a mode's motion, so it may also stretch others.", "Stability away from Γ wasn't calculated.", "The remaining notes are on the crystal's structure and ground state.", "The gap in r²SCAN is typically 20 to 30% too narrow, by our tests."], "caution": "Some of these results are doubtful; see the notes after them.", "values": {"lines_allowed_by_symmetry": 10, "strongest_line_cm-1": 244, "strongest_line_percent_of_area": 22, "strongest_line_efficiency_1e-9_per_cm_per_sr": 97, "total_efficiency_1e-9_per_cm_per_sr": 430, "lines": [{"frequency_cm-1": 84, "symmetry": "E", "area_percent_of_strongest": 6, "kinetic_energy_and_motion": "La 86%"}, {"frequency_cm-1": 142, "symmetry": "A1", "area_percent_of_strongest": 70, "kinetic_energy_and_motion": "La 60%, Se 25%"}, {"frequency_cm-1": 156, "symmetry": "E", "area_percent_of_strongest": 36, "kinetic_energy_and_motion": "Se 61%, La 34%"}, {"frequency_cm-1": 160, "symmetry": "A1", "area_percent_of_strongest": 96, "kinetic_energy_and_motion": "La 66%, Se 32%"}, {"frequency_cm-1": 184, "symmetry": "E", "area_percent_of_strongest": 28, "kinetic_energy_and_motion": "S 58%, F 23%"}, {"frequency_cm-1": 200, "symmetry": "E", "area_percent_of_strongest": 19, "kinetic_energy_and_motion": "F 70%, S 26%; stretches La–F"}, {"frequency_cm-1": 202, "symmetry": "A1", "area_percent_of_strongest": 19, "kinetic_energy_and_motion": "S 60%, Se 21%"}, {"frequency_cm-1": 244, "symmetry": "B1", "area_percent_of_strongest": 100, "kinetic_energy_and_motion": "F 100%; stretches La–F"}, {"frequency_cm-1": 265, "symmetry": "E", "area_percent_of_strongest": 72, "kinetic_energy_and_motion": "F 97%; stretches La–F"}, {"frequency_cm-1": 318, "symmetry": "A1", "area_percent_of_strongest": "<1", "kinetic_energy_and_motion": "F 75%, S 21%; stretches La–F"}], "optical_modes_by_where_symmetry_allows_them": {"Raman": "B1", "Raman and infrared": "4A1 + 5E"}, "mean_electronic_permittivity": 5.52}, "structure": {"cell": {"a": 4.106, "c": 7.08}, "sites": [["La", "1a", 0, 0, 0], ["La", "1b", 0.5, 0.5, 0.4475], ["Se", "1a", 0, 0, 0.5746], ["S", "1b", 0.5, 0.5, 0.8783], ["F", "2c", 0.5, 0, 0.2232]], "relaxed_in": "r²SCAN", "starting_structure": "a calculated one from the Open Quantum Materials Database"}, "ground_state": {"method": "r²SCAN", "program": "dft", "energy_above_hull_meV_per_atom": 14, "magnetic_order": "none"}, "notes_on_the_results": {"notes": ["The line at 160 cm⁻¹ is 96% as strong as the strongest, so a small error could make them change places.", "In the vibration at 244 cm⁻¹, with the largest move of an atom taken as 0.1 Å, the first-order changes of length include −0.06 to +0.06 Å for La–F (2.59 to 2.60 Å long).", "For the three strongest lines, the sites with at least 15% of the kinetic energy are: F (100%) in the B1 line at 244 cm⁻¹; La1 (58%) and Se (32%) in the A1 line at 160 cm⁻¹; F (97%) in the E line at 265 cm⁻¹. An element's sites are numbered in the structure's order.", "With a least direct gap of only 1.78 eV in r²SCAN, the Raman strengths are rough, and in our test a gap of 1.2 eV gave ZnO the wrong strongest line. They grow fast as a gap narrows, so any error in the gap shows in them, and a laser of 2.33 eV that is near the real gap, or above it, gives other strengths, by resonance.", "Polar modes are given at their transverse frequencies, with only the Raman area that is scattered within about 15 cm⁻¹ of those. Their longitudinal and oblique waves scatter at other frequencies, up to 387 cm⁻¹, and are left out of the lines, the total and the shares."]}, "run_times": {"this_property": ["r²SCAN DFPT Γ-point phonons, permittivity and Born charges with their ground state (6 atoms, 128 k-points, further k-points of its own for the field's response): 58 s on 4 vCPUs (AMD EPYC).", "r²SCAN DFPT Raman tensors and χ⁽²⁾ with their ground state (6 atoms, 144 k-points, 245-point k-mesh for the density and further k-points of its own for the field's response): 58 s on 16 vCPUs (AMD EPYC).", "Together these used 19 vCPU-minutes."]}}